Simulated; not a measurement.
{"formula": "BaCoO2", "space_group": "P3_121", "property": "dielectric response", "method": {"name": "r²SCAN+U (U = 2.3 eV on Co) finite displacements for the vibrations and the Born charges, by forces and Berry phases, and HSE06 perturbation theory for the electronic permittivity, at 0 K, in its magnetic order", "program": "dft", "known_error": "In our tests of this method on magnetic insulators in which HSE06 gave a value, most of them with a U, the electronic permittivity was typically 5% from the measured one (12 crystals, whose mean errors reached 10%), and the static one typically 7% (15, many measured at room temperature, whose mean errors reached 21%)."}, "notes": ["Perturbation theory here doesn't take r²SCAN with spin, so the electronic permittivity is HSE06's, on the same structure.", "The indices and the reflectance, at normal incidence, hold well below the gap and above the vibrations, and the polarisability is by Clausius and Mossotti's relation. A single permittivity is a mean over directions, and the single index and the reflectance follow from the mean electronic permittivity. The principal indices are listed lowest first, and the birefringence is their spread.", "Tensors have x along a and y in the plane of a and b, and a Born tensor is that of the atom at its site's listed position, with a row for each direction of the field.", "The listed frequencies are harmonic, at Γ and transverse, with each degenerate set given once. Stability away from Γ wasn't calculated.", "The static permittivity is for a cell that keeps its shape, so it leaves out any part from a piezoelectric strain.", "The remaining notes are on the crystal's structure and ground state.", "In our tests on oxides, the gap in r²SCAN with a U missed measured ones by 0.5 eV on average, and was about as often too wide as too narrow.", "r²SCAN+U can choose the wrong magnetic order, or give one to a crystal that really has none."], "values": {"static_permittivity": 13.1, "electronic_permittivity": 3.93, "ionic_permittivity": 9.14, "refractive_index": 1.98, "principal_refractive_indices": [1.973, 1.973, 2.001], "birefringence": 0.028, "reflectance_below_the_gap": 0.108, "electronic_polarisability_Å3_per_formula_unit": 7.94, "static_permittivity_tensor": [[12.3, 0, 0], [0, 12.3, 0], [0, 0, 14.7]], "electronic_permittivity_tensor": [[3.89, 0, 0], [0, 3.89, 0], [0, 0, 4.0]], "born_charges_e": [{"site": "Ba", "mean": 2.69, "tensor": [[2.41, 0, 0], [0, 2.97, -0.1], [0, -0.04, 2.69]]}, {"site": "Co", "mean": 2.05, "tensor": [[1.61, 0, 0], [0, 2.35, -0.16], [0, -0.42, 2.17]]}, {"site": "O", "mean": -2.37, "tensor": [[-2.1, -0.6, 0.35], [-0.37, -2.57, 0.36], [0.2, 0.48, -2.43]]}], "infrared_active_frequencies_cm-1": [75, 99, 110, 138, 140, 171, 190, 207, 213, 238, 250, 265, 282, 315, 504, 521, 627], "permittivity_that_each_adds": [0.02, 0.12, 0.0, 1.0, 1.23, 1.13, 0.26, 0.14, 0.76, 0.04, 1.5, 1.44, 0.41, 0.01, 0.82, 0.27, 0.0], "other_optical_frequencies_cm-1": [95, 154, 215, 266, 508], "highest_polar_longitudinal_frequency_cm-1": 630}, "structure": {"cell": {"a": 5.886, "c": 6.731}, "sites": [["Ba", "3a", 0.346, 0, "1/3"], ["Co", "3b", 0.4152, 0, "5/6"], ["O", "6c", 0.1258, 0.7001, 0.959]], "relaxed_in": "r²SCAN+U (U = 2.3 eV on Co)", "starting_structure": "a calculated one from the Materials Project"}, "ground_state": {"method": "r²SCAN+U", "program": "dft", "energy_above_hull_meV_per_atom": 0, "magnetic_order": "antiferromagnetic"}, "notes_on_the_results": {"notes": ["Of the 9.14 that the ions add to the mean permittivity, 1.50 comes from the vibration at 250 cm⁻¹ (kinetic energy 79% O and 21% Co), 1.44 from that at 265 cm⁻¹ (67% O and 33% Co) and 1.23 from that at 140 cm⁻¹ (51% Co, 36% Ba and 13% O). The lowest vibration that adds 0.1 or more is at 99 cm⁻¹ (89% Ba), and adds 0.12. The polar vibrations' mean frequency, weighted by what each adds and taken over inverse squares, is 192 cm⁻¹.", "The lowest optical vibration's kinetic energy is 78% Ba, 11% Co and 10% O, and the highest one's 97% O.", "For comparison, the crystal was relaxed again and calculated wholly in PBEsol, with a U of 3.32 eV on Co. Its volume there is 3.0% smaller. That gives a mean electronic permittivity of 5.03 and a static one of 14.9, with the lowest vibration at 73 cm⁻¹. That relaxation, and any run in PBEsol with phonons or Berry phases, count in this record's times, but not in its values."]}, "run_times": {"this_property": ["r²SCAN+U finite-difference Γ-point phonons with their ground state (24 atoms, 50 k-points, spin-polarised): 51 min on 16 vCPUs (AMD EPYC).", "r²SCAN+U single point with Berry-phase polarisation, 13 runs (24 atoms, 75 k-points, spin-polarised): 91 s to 4.8 min each on 16 vCPUs (AMD EPYC), summing to 54 min.", "HSE06 single point (24 atoms, 18 k-points, spin-polarised): 4.5 min on 16 vCPUs (AMD EPYC).", "HSE06 DFPT permittivity and Born charges with their ground state (24 atoms, 18 k-points, spin-polarised): 44 min on 32 vCPUs (AMD EPYC).", "PBEsol+U single point, 4 runs (24 atoms, 36 k-points, spin-polarised): from 12 s (light settings) to 21 s on 4 vCPUs (AMD EPYC), summing to 69 s.", "PBEsol+U single point (24 atoms, 144 k-points, spin-polarised): 22 s on 16 vCPUs (AMD EPYC).", "PBEsol+U search for the lowest filling of the orbitals, 2 runs (24 atoms, 9 k-points, spin-polarised, light settings): 7 to 34 s each on 4 vCPUs (AMD EPYC).", "PBEsol+U relaxation (24 atoms, 36 k-points, spin-polarised, 5 steps): 18 s on 16 vCPUs (AMD EPYC).", "PBEsol+U single point with band energies, 2 runs (24 atoms, 144 k-points, spin-polarised): 17 s (bands at 4 k-points) and 51 s (bands at 46 k-points) on 16 vCPUs (AMD EPYC).", "PBEsol+U DFPT Γ-point phonons, permittivity and Born charges with their ground state (24 atoms, 50 k-points, 72-point k-mesh for the field's response in a reduced basis, spin-polarised): 44 min on 16 vCPUs (AMD EPYC).", "Together these used 65 vCPU-hours."]}}